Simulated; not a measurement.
{"formula": "MoO(AsO4)", "space_group": "P4/n", "property": "relaxed structure and formation energy", "method": {"name": "r²SCAN+U+rVV10 (U = 2.7 eV on Mo)", "program": "dft", "known_error": "On oxides and halides with a U in our tests, it missed measured formation enthalpies by 0.03 eV per atom and volumes by 2% on average. Its competing phases and elements may have used any of our builds. Put on one zero, their energies agreed within 0.13 meV per atom in nine of ten, but about one magnetic run in fifty ended in another state."}, "notes": ["A learned potential took the relaxation's first steps, and DFT finished it. No distortion of lower symmetry was looked for, except any that an order of spins or orbitals brings, so the crystal may be unstable against one.", "The hull is built from a list of measured and predicted phases of these elements, in the same method. Most of those were relaxed by a learned potential and then loosely by DFT, which in a few left the potential's cell as it was.", "The energies of the metals with a U, and of O₂, F₂ and Cl₂, each have a shift that is fitted to measured formation enthalpies.", "A label such as O1 counts that element's sites, in the structure's order.", "The formation energy is relative to Mo's fitted energy, grey As and O₂'s fitted energy.", "Its gap is called direct or indirect in the zone of the magnetic cell, which is twice as large as the crystal's primitive cell and folds its bands.", "r²SCAN+U+rVV10 can choose the wrong magnetic order, or give one to a crystal that really has none.", "A U can give moments to a compound with one d electron that really has none, as it does the metal SrVO₃, and VO₂, whose ions really pair."], "caution": "Some of these results are doubtful; see the notes after them.", "values": {"formation_energy_eV_per_atom": -1.674, "energy_above_hull_meV_per_atom": 0, "band_gap_eV": 2.52, "gap_is_direct": false, "least_direct_gap_eV": 2.56, "density_g_per_cm3": 5.02, "volume_Å3_per_atom": 11.86, "magnetic_order": "antiferromagnetic", "kind_of_order_is_decided_in_this_method": true, "net_moment_μB_per_formula_unit": 0.0, "dimensions_of_bonding": 3, "is_polar": false, "nearest_neighbours_Å": {"As–O": 1.68, "Mo–O": 1.69}, "neighbours": {"Mo": "5 O (1 at 1.69 and 4 at 1.99 Å) [MoO₅ square pyramid; 1 more O at 2.47 Å]", "As": "4 O at 1.68 Å [AsO₄ tetrahedron]", "O1": "1 Mo at 1.69 Å", "O2": "1 As at 1.68 Å and 1 Mo at 1.99 Å (As–O–Mo 139°)"}, "lowest_mixture_of_other_formulas": [{"formula": "MoO3", "space_group": "P2_1/c", "share_of_atoms": 0.571, "formation_energy_eV_per_atom": -1.884}, {"formula": "AsO2", "space_group": "Pnma", "share_of_atoms": 0.429, "formation_energy_eV_per_atom": -1.319, "structure_is_from": "the Materials Project"}], "energy_above_that_mixture_meV_per_atom": -32}, "structure": {"origin_choice": 2, "cell": {"a": 6.323, "c": 4.154}, "sites": [["Mo", "2c", 0.25, 0.25, 0.3233], ["As", "2a", 0.25, 0.75, 0], ["O", "2c", 0.25, 0.25, 0.7298], ["O", "8g", 0.0466, 0.6666, 0.7711]], "relaxed_in": "r²SCAN+U+rVV10 (U = 2.7 eV on Mo)", "before_relaxation": {"source": "a guess, made by putting other elements into another crystal's structure, and relaxing or resizing it with learned potentials", "space_group": "P4/n", "origin_choice": 2, "cell": {"a": 6.313, "c": 4.329}, "sites": [["Mo", "2c", 0.25, 0.25, 0.3154], ["As", "2a", 0.25, 0.75, 0], ["O", "2c", 0.25, 0.25, 0.7024], ["O", "8g", 0.0441, 0.6684, 0.7794]]}}, "notes_on_the_results": {"notes": ["Through its 5 O, Mo shares corners with 4 As. Through its 4 O, As shares corners with 4 Mo.", "The strongest bonds, judged by their lengths, form layers, but the longer bonds between those add up to enough for the network to count as three-dimensional. They wouldn't if all were about 0.1 Å longer, so calling it three-dimensional says little about how firmly the layers hold.", "The MoO₃ in the mixture lies 26 meV per atom below a measured form, which is in space group Pnma (COD 9014987).", "Learned potentials relaxed some other structures of this formula and put them higher, and DFT didn't calculate them, so one may still be lower.", "Occupations of the d shells' natural orbitals, out of 1 for each spin, with U = 2.7 eV on Mo: Mo, majority 0.96, 0.39, 0.37 × 2, 0.32 and minority 0.36, 0.32 × 3, 0.17.", "The electrons with a U may settle in several states, and this is the lowest that a search found in this cell.", "The gap in r²SCAN+U+rVV10 may be too narrow, but a U on Mo or W can also open a gap in a crystal that is really a metal."]}, "run_times": {"relaxation_and_ground_state": ["The learned potential PET-MAD, first guess at the structure, which DFT may not use (14 atoms): 12 s on 4 vCPUs (AMD EPYC).", "r²SCAN+U+rVV10 single point, 8 runs (14 atoms): from 5 s (48 k-points, light settings) to 10 s (54 k-points, spin-polarised) on 4 vCPUs (AMD EPYC), summing to 63 s.", "r²SCAN+U+rVV10 single point, 10 runs (spin-polarised): from 5 s (28 atoms, 3×3×3 k-mesh, light settings) to 20 s (28 atoms, 108 k-points) on 16 vCPUs, summing to 1.7 min.", "r²SCAN+U+rVV10 search for the lowest filling of the orbitals, 2 runs (spin-polarised, light settings): 19 s (28 atoms, 2×2×2 k-mesh) and 27 s (14 atoms, 16 k-points) on 4 vCPUs (AMD EPYC).", "r²SCAN+U+rVV10 relaxation (14 atoms, 54 k-points, spin-polarised, 9 steps): 13 s on 16 vCPUs (AMD EPYC).", "r²SCAN+U+rVV10 single point with band energies, 2 runs (28 atoms, 108 k-points, spin-polarised): 28 s (bands at 78 k-points) and 31 s (bands at 45 k-points) on 16 vCPUs (AMD EPYC).", "Together these used 55 vCPU-minutes."]}}